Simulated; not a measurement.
{"title": "The resistivity that dilute O adds to Al3Zr", "method": "Plane-wave PAW DFT in our DFT code, at 570 eV with a Fermi–Dirac smearing of 0.1 eV. In a small cell of 72 sites, r²SCAN relaxed each defect from one or more shaken starts with no symmetry, and the lowest end was searched for lower electronic and magnetic states in each functional but LAK, which is run without spin, and only where r²SCAN finds no moment. A moment that gains under 0.01 eV is dropped. That form, and up to two within 0.2 eV of it, were then relaxed with their symmetry held in a large cell of 200 sites at the crystal's own lattice, which chose between them. The resistivity is that of a lone defect in the infinite metal, to all orders in the large cell's self-consistent potential (on 3×3×3 k-points), and is averaged over its equivalent sites and orientations. One at.% is one defect for each 100 of the crystal's atoms. PBEsol, RPBE and LAK take the same structure, scaled to their own volume of the crystal. It's the cold, dilute limit, with no phonons, clusters or Kondo effect, and with no spin–orbit coupling unless that is named.", "our tests": "In our r²SCAN tests on about ten symmetric defects in six good metals, a denser mesh or a smearing of 0.04 eV changed the resistivity by at most 2%, and a cell of half the size by at most 4% (or 5% for one very weak scatterer). On 28 impurities' places, about twice as many fresh starts of the same kinds found nothing lower by more than about 0.01 eV, but other kinds of start often did. The functionals' spread is no bound on the error. Every guest between the sites also had a separate search, which began with it in a host atom's place. That found a lower form for about one in twelve, all in compounds, and their records give that form or tell of it. About half of all the guests between the sites also had a wider search in VASP, which led to a form lower than ours for about 4% of them, so some of the rest probably have one too. Where H, B, C, N, O, F, P, S, Cl or Ar stands for a host atom, it was also searched from farther off that site. That found a lower form or pair at about one site in five, as their records say. Other guests had that search only in a few roomy hosts. About 600 of the searched sites also had a wider search in VASP, which led to a still lower form or pair at about 4% of them, so some of the rest probably have one too.", "lab check": "This method passed its lab check on elemental metals. The main method differed from the measured residual resistivities of 67 solutes and vacancies, in 12 elemental metals, by 30% on average, where our limit for passing is 35%. The 6 vacancies were off by a factor of 1.6 on average (5 too high), and the 12 solutes in cobalt by a factor of 1.6 on average (11 too low). The worst was a magnetic solute, too low by a factor of 4.9 in r²SCAN, but within a quarter in three other functionals. The main method differed from 6 less certain values, among them Ru's only two, by a factor of 2.3 on average. We found no measurement for Rh, Ir or a compound.", "host": {"formula": "Al3Zr", "structure": "D023", "space group": "I4/mmm (139)", "a, b and c in r²SCAN, Å": [4.002, 4.002, 17.221]}, "defects": [{"defect": "O between the sites", "the added resistivity in the dilute limit, in µΩ·cm per at.%, as a mean over directions": {"r²SCAN": 36.9, "PBEsol": 37.2, "RPBE": 37.6, "LAK": 36.4}, "the methods' range, as % of their mean": 3, "that resistivity along each axis, in r²SCAN": {"a": 29.2, "c": 52.4}, "that resistivity from the small cell, in r²SCAN": {"relaxed": 36.9}, "the relaxed defect, in r²SCAN": {"nearest atoms' distances from it, Å (and those of their sites in the perfect crystal)": ["2 Al at 1.82 (1.62)", "1 Al at 1.88 (1.91)", "1 Zr at 2.19 (2.10)"], "largest move of a host atom, Å": 0.22, "swelling of the crystal at a fixed number of sites, Å³, from the stress": 10.7, "Bader charge, e": -1.85, "host atoms' median Bader charges, e": {"Zr": 0.82}}, "search": {"starts": 7, "of which ended in this form": 3, "next lowest ends, in r²SCAN": [{"eV higher, in the small cell": 0.31, "nearest atoms": {"Al": 3, "Zr": 1}, "shortest distance, Å": 1.81}, {"eV higher, in the small cell": 0.49, "nearest atoms": {"Al": 2}, "shortest distance, Å": 1.77}, {"eV higher, in the small cell": 0.63, "nearest atoms": {"Al": 2}, "shortest distance, Å": 1.73}]}}, {"defect": "O bound to a vacancy on the Zr site", "the added resistivity in the dilute limit, in µΩ·cm per at.%, as a mean over directions": {"r²SCAN": 63.4, "PBEsol": 63.5, "RPBE": 64.1, "LAK": 62.4}, "the methods' range, as % of their mean": 3, "that resistivity along each axis, in r²SCAN": {"a": 47.8, "c": 94.8}, "that resistivity from the small cell, in r²SCAN": {"relaxed": 64.2, "with the host's atoms left on their sites": 63.9}, "the relaxed defect, in r²SCAN": {"nearest atoms' distances from it, Å (and those of their sites in the perfect crystal)": ["2 Al at 1.81 (1.72)", "1 Al at 1.84 (2.04)"], "largest move of a host atom, Å": 0.28, "distance from the site's middle, Å": 1.75, "swelling of the crystal at a fixed number of sites, Å³, from the stress": 0.6, "Bader charge, e": -1.85, "host atoms' median Bader charges, e": {"Zr": 0.82}}, "search": {"starts": 7, "of which ended in this form": 2, "next lowest ends, in r²SCAN": [{"eV higher, in the small cell": 0.37, "nearest atoms": {"Al": 3}, "shortest distance, Å": 1.82}, {"eV higher, in the small cell": 0.43, "nearest atoms": {"Al": 3}, "shortest distance, Å": 1.78}, {"eV higher, in the small cell": 1.97, "nearest atoms": {"Al": 4}, "shortest distance, Å": 1.92}]}}, {"defect": "O bound to a vacancy on the Al site 4c", "the added resistivity in the dilute limit, in µΩ·cm per at.%, as a mean over directions": {"r²SCAN": 45.2, "PBEsol": 45.0, "RPBE": 46.0, "LAK": 45.3}, "the methods' range, as % of their mean": 2, "that resistivity along each axis, in r²SCAN": {"a": 30.3, "c": 75.1}, "that resistivity from the small cell, in r²SCAN": {"relaxed": 45.5, "with the host's atoms left on their sites": 45.7}, "the relaxed defect, in r²SCAN": {"nearest atoms' distances from it, Å (and those of their sites in the perfect crystal)": ["1 Al at 1.81 (1.59)", "1 Al at 1.92 (2.24)", "1 Zr at 2.21 (2.20)"], "largest move of a host atom, Å": 0.35, "distance from the site's middle, Å": 1.42, "swelling of the crystal at a fixed number of sites, Å³, from the stress": 0.6, "Bader charge, e": -1.71, "host atoms' median Bader charges, e": {"Zr": 0.82}}, "search": {"starts": 6, "of which ended in this form": 3, "next lowest ends, in r²SCAN": [{"eV higher, in the large cell": 0.09, "nearest atoms": {"Al": 3, "Zr": 2}, "shortest distance, Å": 1.92}, {"eV higher, in the small cell": 0.37, "nearest atoms": {"Al": 1}, "shortest distance, Å": 1.76}, {"eV higher, in the small cell": 2.19, "nearest atoms": {"Al": 1, "Zr": 3}, "shortest distance, Å": 1.83}]}}, {"defect": "O bound to a vacancy on the Al site 4d", "the added resistivity in the dilute limit, in µΩ·cm per at.%, as a mean over directions": {"r²SCAN": 31.3, "PBEsol": 31.5, "RPBE": 32.0, "LAK": 31.1}, "the methods' range, as % of their mean": 3, "that resistivity along each axis, in r²SCAN": {"a": 18.1, "c": 57.8}, "that resistivity from the small cell, in r²SCAN": {"relaxed": 31.5, "with the host's atoms left on their sites": 35.3}, "the relaxed defect, in r²SCAN": {"nearest atoms' distances from it, Å (and those of their sites in the perfect crystal)": ["1 Al at 1.90 (1.80)", "2 Al at 1.94 (2.03)", "1 Zr at 2.14 (2.02)"], "largest move of a host atom, Å": 0.16, "distance from the site's middle, Å": 2.24, "swelling of the crystal at a fixed number of sites, Å³, from the stress": 5.7, "Bader charge, e": -1.86, "host atoms' median Bader charges, e": {"Zr": 0.82}}, "search": {"starts": 10, "of which ended in this form": 2, "next lowest ends, in r²SCAN": [{"eV higher, in the large cell": 0.07, "nearest atoms": {"Al": 2, "Zr": 1}, "shortest distance, Å": 1.8}, {"eV higher, in the small cell": 1.24, "nearest atoms": {"Al": 2, "Zr": 2}, "shortest distance, Å": 1.81}, {"eV higher, in the small cell": 1.47, "nearest atoms": {"Al": 1, "Zr": 1}, "shortest distance, Å": 1.75}]}}, {"defect": "O bound to a vacancy on the Al site 4e", "the added resistivity in the dilute limit, in µΩ·cm per at.%, as a mean over directions": {"r²SCAN": 52.5, "PBEsol": 51.9, "RPBE": 52.9, "LAK": 52.4}, "the methods' range, as % of their mean": 2, "that resistivity along each axis, in r²SCAN": {"a": 41.5, "c": 74.4}, "that resistivity from the small cell, in r²SCAN": {"relaxed": 52.4, "with the host's atoms left on their sites": 55.0}, "the relaxed defect, in r²SCAN": {"nearest atoms' distances from it, Å (and those of their sites in the perfect crystal)": ["2 Al at 1.78 (1.59)", "1 Zr at 2.09 (2.12)"], "largest move of a host atom, Å": 0.21, "distance from the site's middle, Å": 1.98, "swelling of the crystal at a fixed number of sites, Å³, from the stress": 7.2, "Bader charge, e": -1.69, "host atoms' median Bader charges, e": {"Zr": 0.82}}, "search": {"starts": 6, "of which ended in this form": 2, "next lowest ends, in r²SCAN": [{"eV higher, in the small cell": 0.38, "nearest atoms": {"Al": 1, "Zr": 2}, "shortest distance, Å": 1.79}, {"eV higher, in the small cell": 0.52, "nearest atoms": {"Al": 1, "Zr": 2}, "shortest distance, Å": 1.77}, {"eV higher, in the small cell": 0.82, "nearest atoms": {"Al": 2, "Zr": 2}, "shortest distance, Å": 1.81}]}}], "where it sits": {"about": "Each place's energy over the lowest one's, in eV, with any host atom that it replaces returned to the crystal. Vibrations are left out, and this doesn't say how much dissolves. The energies depend on the host's chemical potentials, and are given at the two outer bounds, where one of its own point defects costs nothing. A compound that forms a second phase first can stop an eV or more short of either. A functional is left out if those defects lack it, or if in it they would form by themselves. A place that is lowest at both bounds is lowest at any composition, and otherwise these don't settle it.", "at the bound that is rich in Al": {"between the sites": {"r²SCAN": 0.78, "PBEsol": 0.62, "RPBE": 0.76}, "bound to a vacancy on the Zr site": {"r²SCAN": 0.0, "PBEsol": 0.0, "RPBE": 0.0}, "bound to a vacancy on the Al site 4c": {"r²SCAN": 2.89, "PBEsol": 2.67, "RPBE": 2.63}, "bound to a vacancy on the Al site 4d": {"r²SCAN": 3.0, "PBEsol": 2.7, "RPBE": 2.69}, "bound to a vacancy on the Al site 4e": {"r²SCAN": 2.5, "PBEsol": 2.41, "RPBE": 2.25}}, "at the bound that is rich in Zr": {"between the sites": {"r²SCAN": 0.0, "PBEsol": 0.0, "RPBE": 0.0}, "bound to a vacancy on the Zr site": {"r²SCAN": 2.03, "PBEsol": 1.98, "RPBE": 1.69}, "bound to a vacancy on the Al site 4c": {"r²SCAN": 1.17, "PBEsol": 1.18, "RPBE": 1.06}, "bound to a vacancy on the Al site 4d": {"r²SCAN": 1.29, "PBEsol": 1.22, "RPBE": 1.11}, "bound to a vacancy on the Al site 4e": {"r²SCAN": 0.79, "PBEsol": 0.92, "RPBE": 0.67}}, "halfway between those": {"between the sites": {"r²SCAN": 0.0, "PBEsol": 0.0, "RPBE": 0.0}, "bound to a vacancy on the Zr site": {"r²SCAN": 0.62, "PBEsol": 0.68, "RPBE": 0.46}, "bound to a vacancy on the Al site 4c": {"r²SCAN": 1.64, "PBEsol": 1.61, "RPBE": 1.47}, "bound to a vacancy on the Al site 4d": {"r²SCAN": 1.76, "PBEsol": 1.65, "RPBE": 1.52}, "bound to a vacancy on the Al site 4e": {"r²SCAN": 1.26, "PBEsol": 1.36, "RPBE": 1.08}}}, "series": ["The resistivity of O between the sites in conductors for wiring", "The resistivity of foreign atoms between the sites of Al3Zr", "The resistivity of O in place of an atom in conductors for wiring", "The resistivity of foreign atoms on the Zr site of Al3Zr", "The resistivity of foreign atoms on the Al site 4c of Al3Zr", "The resistivity of foreign atoms on the Al site 4d of Al3Zr", "The resistivity of foreign atoms on the Al site 4e of Al3Zr"], "structures, in r²SCAN": {"crystal": {"primitive vectors, Å": [[0.0, -4.0022, 0.0], [-4.0022, 0.0, 0.0], [2.0011, -2.0011, -8.6106]], "atoms, Å": ["Zr -2.0011 -2.0011 -6.5657", "Zr 0 -4.0022 -2.0449", "Al -2.0011 0 0", "Al 0 -2.0011 0", "Al 0 -2.0011 -4.3053", "Al -2.0011 -4.0022 -4.3053", "Al -2.0011 -2.0011 -2.1613", "Al 0 -4.0022 -6.4493"], "supercell, in primitive vectors": [[2, -2, 1], [-2, -3, -1], [3, 2, -1]]}, "O between the sites": {"place in the crystal, Å": [-2.948, -2.948, -3.524], "nearest atoms, from there": ["O 0 0 0", "Al -1.181 1.118 -0.816", "Al 1.118 -1.181 -0.816", "Al 0.939 0.939 1.338", "Zr -1.123 -1.123 1.508", "Al 2.982 0.951 -0.792", "Al 0.951 2.982 -0.792", "Al -1.058 -1.058 -2.957", "Zr 0.963 0.963 -3.078", "Al -1.072 -3.107 -0.779", "Al -3.107 -1.072 -0.779", "Al -3.063 0.964 1.345", "Al 0.964 -3.063 1.345", "Zr 3.013 -1.082 1.502", "Zr -1.082 3.013 1.502", "Al -1.059 0.947 3.492", "Al 0.947 -1.059 3.492", "Al 2.961 -1.045 -2.955", "Al -1.045 2.961 -2.955", "Al 3.005 -3.113 -0.77", "Al -3.113 3.005 -0.77", "Zr -3.053 0.95 -3.025", "Zr 0.95 -3.053 -3.025", "Zr 2.944 2.944 1.477", "Al -3.09 -3.09 1.381", "Al 0.945 2.964 3.516", "Al 2.964 0.945 3.516"]}, "O bound to a vacancy on the Zr site": {"place in the crystal, Å": [-2.001, -2.001, -6.566], "nearest atoms, from there": ["O -0.827 -0.827 1.306", "Al -1.806 -1.806 0.092", "Al 1.882 1.882 0.127", "Al 1.926 -1.951 0.078", "Al -1.951 1.926 0.078", "Al 1.949 -0.005 -2.01", "Al -0.005 1.949 -2.01", "Al -1.959 0.012 -2.008", "Al 0.012 -1.959 -2.008", "Al -2.089 0.05 2.267", "Al 0.05 -2.089 2.267", "Al 2.113 0.019 2.29", "Al 0.019 2.113 2.29", "Zr 3.993 -0.004 0.009", "Zr -0.004 3.993 0.009", "Zr -4.062 0.024 -0.027", "Zr 0.024 -4.062 -0.027", "Zr 0 0 -4.107", "Al -0.004 -0.004 4.421", "Al 1.981 3.977 -2.034", "Al 3.977 1.981 -2.034", "Al 3.983 -1.989 -2.04", "Al -1.989 3.983 -2.04", "Al -1.978 -3.991 -2.037", "Al -3.991 -1.978 -2.037", "Al 2.002 -3.998 -2.049", "Al -3.998 2.002 -2.049"]}, "O bound to a vacancy on the Al site 4c": {"place in the crystal, Å": [-2.001, 0.0, 0.0], "nearest atoms, from there": ["O -0.31 -0.949 -1.016", "Al -1.683 -1.878 -0.052", "Zr 1.857 -0.035 -1.987", "Al 1.922 1.982 0.012", "Al -1.945 1.99 0.007", "Al 2.008 -2.029 0.044", "Zr -1.957 0.051 -2.091", "Zr 2.015 0.002 2.069", "Al -0.001 1.987 2.121", "Zr -2.014 0.019 2.099", "Al 0.019 -1.972 2.225", "Al -0.004 2.092 -2.212", "Al -0.03 -2.119 -2.374", "Al -3.915 -0.013 -0.001", "Al 3.946 0.01 0.003", "Al -0.004 4.049 0.004", "Al 0.01 -4.083 -0.022", "Al 0.005 0.02 4.304", "Al -0.008 0.014 -4.348", "Zr -1.972 -3.973 2.014", "Al -3.94 -1.989 -2.136", "Al 3.958 1.984 -2.135", "Zr 1.992 -4.01 2.045", "Zr 1.992 4.012 2.048", "Al 3.961 -1.989 -2.156", "Zr -1.995 4.015 2.05"]}, "O bound to a vacancy on the Al site 4d": {"place in the crystal, Å": [0.0, -2.001, -4.305], "nearest atoms, from there": ["O 2.223 0 -0.253", "Al 1.909 -1.893 0.066", "Al 1.909 1.893 0.066", "Al -1.949 -1.964 -0.004", "Al -1.949 1.964 -0.004", "Al -1.956 0 2.07", "Al -0.018 -1.968 -2.121", "Al -0.018 1.968 -2.121", "Al 1.96 0 2.257", "Zr -2.022 0 -2.295", "Zr -0.006 -2.042 2.311", "Zr -0.006 2.042 2.311", "Zr 2.019 0 -2.387", "Al -0.006 -3.962 0.01", "Al -0.006 3.962 0.01", "Al -3.973 0 -0.009", "Al 4.097 0 0.05", "Al -0.016 0 4.311", "Al -0.012 0 -4.342", "Al -4.001 -2.002 -2.138", "Al -4.001 2.002 -2.138", "Al -2.008 -4.006 2.142", "Al -2.008 4.006 2.142", "Zr 1.993 -3.963 -2.252", "Al 2.004 -4.006 2.164", "Zr 1.993 3.963 -2.252", "Al 2.004 4.006 2.164"]}, "O bound to a vacancy on the Al site 4e": {"place in the crystal, Å": [-2.001, -2.001, -2.161], "nearest atoms, from there": ["O -0.973 -0.973 -1.43", "Zr -1.996 -1.996 0.085", "Zr 2.017 2.017 0.113", "Zr 2.053 -2.038 0.132", "Zr -2.038 2.053 0.132", "Al -0.004 1.975 2.126", "Al 1.975 -0.004 2.126", "Al -1.995 0.004 2.132", "Al 0.004 -1.995 2.132", "Al 2.054 0.013 -2.138", "Al 0.013 2.054 -2.138", "Al -2.122 0.167 -2.159", "Al 0.167 -2.122 -2.159", "Al 3.98 0.004 0.002", "Al 0.004 3.98 0.002", "Al -3.992 0.022 0.005", "Al 0.022 -3.992 0.005", "Al -0.003 -0.003 4.336", "Zr 0.015 0.015 -4.422", "Al 3.995 2.003 2.151", "Al 2.003 3.995 2.151"]}}, "run_times": ["r²SCAN relaxation of the perfect crystal in our DFT code (8 atoms): 19 s on 8 vCPUs (AMD EPYC).", "r²SCAN relaxations from several starts, without symmetry, in our DFT code, 5 runs (72 to 73 atoms): 688 to 1,918 s each on 16 vCPUs (AMD EPYC, Intel Xeon, Intel Xeon 6975P-C).", "r²SCAN search for lower electronic states in our DFT code, 5 runs (72 to 73 atoms): 203 to 535 s each on 16 vCPUs (AMD EPYC, AMD EPYC 9755, AMD EPYC 9R45).", "PBEsol stresses of the perfect crystal, for its volume, in our DFT code (8 atoms): 44 s on 8 vCPUs (AMD EPYC).", "PBEsol search for lower electronic states in our DFT code, 5 runs (72 to 73 atoms): 79 to 259 s each on 16 vCPUs (AMD EPYC, AMD EPYC 9755, AMD EPYC 9R45, Intel Xeon).", "RPBE stresses of the perfect crystal, for its volume, in our DFT code (8 atoms): 45 s on 8 vCPUs (AMD EPYC).", "RPBE search for lower electronic states in our DFT code, 5 runs (72 to 73 atoms): 172 to 1,569 s each on 16 vCPUs (Intel Xeon, Intel Xeon 6975P-C).", "r²SCAN relaxation in our DFT code, 7 runs (200 to 201 atoms): 244 to 1,298 s each on 16 vCPUs (AMD EPYC, Intel Xeon, Intel Xeon Platinum 8488C).", "r²SCAN residual resistivity in our DFT code, 14 runs (72 to 201 atoms): 93 to 1,808 s each on 16 vCPUs (AMD EPYC, Intel Xeon, Intel Xeon 6975P-C, Intel Xeon Platinum 8259CL, Intel Xeon Platinum 8488C).", "PBEsol residual resistivity in our DFT code, 5 runs (200 to 201 atoms): 237 to 796 s each on 16 vCPUs (AMD EPYC, AMD EPYC 9R45, Intel Xeon).", "RPBE residual resistivity in our DFT code, 5 runs (200 to 201 atoms): 318 to 867 s each on 16 vCPUs (AMD EPYC, Intel Xeon, Intel Xeon 6975P-C).", "LAK stresses of the perfect crystal, for its volume, in our DFT code (8 atoms): 39 s on 8 vCPUs (AMD EPYC).", "LAK residual resistivity in our DFT code, in which at least one calculation stopped for want of memory, 3 runs: 199 to 320 s each on 16 vCPUs (AMD EPYC).", "LAK residual resistivity in our DFT code, 3 runs (200 to 201 atoms): 26 to 29 s each on one H100.", "r²SCAN single point on the perfect supercell in our DFT code, 2 runs (72 to 200 atoms): 9 to 32 s each on 16 vCPUs (AMD EPYC).", "PBEsol single point on the perfect supercell in our DFT code (200 atoms): 19 s on 16 vCPUs (AMD EPYC).", "RPBE single point on the perfect supercell in our DFT code (200 atoms): 23 s on 16 vCPUs (AMD EPYC).", "r²SCAN stresses of the perfect crystal, for its volume, in our DFT code (8 atoms): 35 s on 8 vCPUs (AMD EPYC).", "LAK residual resistivity in our DFT code, 2 runs (200 atoms): 610 to 670 s each on 16 vCPUs (Intel Xeon)."]}